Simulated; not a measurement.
{"formula": "ZnV2O6", "space_group": "C2/m", "property": "point defect", "of": {"defect": "interstitial V"}, "method": {"name": "HSE06 supercell at one k-point, with the atoms held where r²SCAN left them after a search in PBEsol, and corrected for its size", "program": "VASP 6.6.1, with our DFT code for the band gap and the permittivities, and pydefect 0.10.1 for the correction", "known_error": "This sort of defect wasn't checked systematically, but donors' levels deeper than 0.1 eV were 0.3 eV from measured ones on average, and anion vacancies' 0.5 eV."}, "notes": ["Charges from +5 to +1 were calculated, in a supercell of 72 atoms whose images lie 9.6 Å apart. There, at one mean-value k-point, away from Γ, VASP relaxed 26 defect structures with PBEsol, and then, with r²SCAN, the best at each charge that the defect held. A relaxation stops, often at its first step in the second functional, once it is predicted to gain under 4 meV more in the first or 8 meV in the second, and that gain is counted. One that runs out of steps may have up to 50 meV left. The size correction (after Kumagai and Oba) uses a static permittivity of 10 to 27 by axis.", "Only its likeliest places were calculated, so a lower one may have been missed. Only the nearest neighbours are listed, so longer bonds may be left out.", "The remaining notes are on the crystal's structure and ground state.", "A measured crystal that otherwise matches it is reported with a distortion to a lower symmetry, which the calculated one lacks.", "In our tests on thirteen oxides of pentavalent V, the gap in r²SCAN was from 13% narrower than the measured one to 30% wider, and more often wider."], "caution": "Some of these results are doubtful; see the notes after them.", "structure": {"cell": {"a": 9.265, "b": 3.477, "c": 6.633, "beta": 110.34}, "sites": [["Zn", "2a", 0, 0, 0], ["V", "4i", 0.1958, 0, 0.6607], ["O", "4i", 0.0379, 0, 0.7276], ["O", "4i", 0.3059, 0, 0.4325], ["O", "4i", 0.3458, 0, 0.8888]], "relaxed_in": "r²SCAN", "starting_structure": "a measured one from the Crystallography Open Database"}, "values": {"host_band_gap_eV": 3.82, "stable_charges": [5, 4, 3, 2, 1, 0], "further_charges_may_be_stable": true, "transition_levels": [{"charges": "+5/+4", "above_valence_band_eV": 1.47, "below_conduction_band_eV": 2.35}, {"charges": "+4/+3", "above_valence_band_eV": 1.67, "below_conduction_band_eV": 2.14}, {"charges": "+3/+2", "above_valence_band_eV": 1.76, "below_conduction_band_eV": 2.06}, {"charges": "+2/+1", "above_valence_band_eV": 3.17, "below_conduction_band_eV": 0.64}, {"charges": "+1/0", "above_valence_band_eV": null, "below_conduction_band_eV": null}]}, "ground_state": {"method": "r²SCAN", "program": "our DFT code", "energy_above_hull_meV_per_atom": 4, "magnetic_order": "none"}, "notes_on_the_results": {"notes": ["VASP then ran HSE06 on five of the defect's structures and on the perfect cell, with the atoms held. Those are the states that were stable in r²SCAN or might become so, and the hybrid hasn't tested any other charge. The valence-band top is the perfect cell's highest level, moved by r²SCAN's step from its k-point to the true top, and the gap of 3.8 eV is HSE06's by our DFT code.", "As the Fermi level rises through the gap, the defect's charge goes from +5 to +4, then +3, then +2, then +1, then 0. (+5/+4) lies 1.47 eV above the valence-band top and 2.35 eV below the conduction-band bottom. (+4/+3) lies 1.67 eV above the valence-band top and 2.14 eV below the conduction-band bottom. (+3/+2) lies 1.76 eV above the valence-band top and 2.06 eV below the conduction-band bottom. (+2/+1) lies 3.17 eV above the valence-band top and 0.64 eV below the conduction-band bottom. (+1/0) isn't settled: at a charge of 0, a further electron may well be held like the one before it, but this method can't show by how much. It isn't known whether the defect can turn negative.", "Counting from the valence-band top, the study from r²SCAN's energies, in the same gap, has (+5/+4) at 1.63 eV; (+4/+3) at 1.94 eV; (+3/+2) at 2.03 eV; (+2/+1) at 3.22 eV; (+1/0) not settled. Not all of that study's levels are settled.", "At a charge of +3, with two unpaired electrons and 72% of the atoms' spin on two V, it has 4 O at 1.69 to 1.87 Å, and 2 Zn atoms have moved 0.7 to 0.8 Å away from it. At a charge of +2, with three unpaired electrons and 74% of the atoms' spin on three V, it has 4 O at 1.68 to 1.89 Å, and 2 Zn atoms have moved 0.8 Å away from it. At a charge of +4, with one unpaired electron and 72% of the atoms' spin on one V, it has 4 O at 1.65 to 1.85 Å, and 2 Zn atoms have moved 0.7 to 0.8 Å away from it. At a charge of +1, with two unpaired electrons and 80% of the atoms' spin on three V, it has 5 O at 1.70 to 1.96 Å, and one Zn atom has moved 0.8 Å away from it. At a charge of +5, it has 4 O at 1.65 to 1.88 Å, and 2 Zn atoms have moved 0.7 to 0.8 Å away from it.", "At a charge of +2, HSE06 leaves a force of 2.4 eV/Å, net of any in the perfect cell, on an atom, so that state might gain up to some tenths of an eV by relaxing.", "Where V has a partly filled d or f shell, its levels are less sure, since its structures and spins are r²SCAN's, and a hybrid too can misplace such a shell. At a charge of +5 the correction for the cell's size is 3.0 eV. It takes the charge as a point, and hasn't been tested here at so high a charge, so what rests on that state is less sure than usual.", "The charges +4 and +3 are stable by 0.10 eV at most, which is within this method's error, so they may not all be stable. In such a compound of V, HSE06's gap may be too wide as well as too narrow, and the levels' depths err with it.", "The remaining notes are on the crystal's structure and ground state.", "The crystal's relaxation began in space group C2 with 9 atoms in the primitive cell, and ended within 0.03 Å of the higher symmetry of space group C2/m."]}, "run_times": {"this_property": ["Our DFT code, r²SCAN single point (9 atoms, 108 k-points): 6 s on 4 vCPUs (AMD EPYC).", "Our DFT code, HSE06 single point with band energies (9 atoms, 108 k-points, bands at 5 k-points): 45 s on 16 vCPUs (AMD EPYC).", "Our DFT code, r²SCAN single point with band energies (9 atoms, 240 k-points, bands at 4 k-points): 20 s on 4 vCPUs (Intel Xeon).", "Our DFT code, r²SCAN DFPT Γ-point phonons, permittivity and Born charges with their ground state (9 atoms, 144 k-points, further k-points of its own for the field's response): 17 s on 16 vCPUs (AMD EPYC).", "pydefect, finite-size charge corrections, 39 runs: 2 to 4 s each on 4 vCPUs, summing to 93 s.", "Its runs, timed or not, include those on the perfect crystal, and the semilocal search for the defect's structures."]}}